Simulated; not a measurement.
{"formula": "Y2InAs", "space_group": "Cmcm", "property": "optical response and colour of a metal", "method": {"name": "r²SCAN+rVV10", "program": "dft", "known_error": "In our tests on 21 metals, its reflectance near 633 nm missed the measured one by 4 percentage points in the median, but by 19 to 28 in copper, TiN and AuAl₂, and in an earlier test by 38 in VN."}, "notes": ["The spectrum is that of independent particles, without local fields or spin–orbit coupling. The free electrons' damping isn't calculated, but taken as 0.1 eV. The transitions between bands are smeared by 0.1 eV, and their lifetimes, which would smooth peaks and dips, are left out.", "A reflectance is a flat surface's at normal incidence, and the colour is that of its mirror reflection in daylight. They and ε are means over polarisations. The film is free-standing and has that mean ε, and the sunlight is AM1.5G. The sphere is far smaller than the wavelength, and a value for a range is a mean over photon energy. The dip is the lowest clear local minimum from 390 to 750 nm, and its place is only rough.", "The lowest plasmon is taken as the first energy at which ε₁ rises through zero with an ε₂ under 2, or under 5 if that zero is sharp. The strongest peak of energy loss can lie far higher. Over 8 eV ε₁ often grazes zero, so the plasmon can be many eV wide, and another zero could have counted. Its energy hasn't been tested against measurement."], "values": {"unscreened_plasma_energy_of_free_electrons_eV": 2.91, "least_unscreened_plasma_energy_over_polarisations_eV": 1.54, "polarisation_of_plasmon_and_onset": "along a", "lowest_plasmon_eV": 13.5, "interband_onset_eV": null, "reflectance_percent": {"450 nm": 38, "550 nm": 36, "633 nm": 42, "650 nm": 42}, "permittivity_at_633_nm": {"ε1": 4.3, "ε2": 14}, "dip_in_reflectance": {"wavelength_nm": 560, "reflectance_percent": 36}, "interband_ε2": {"0.5 eV": 17, "0.75 eV": 6.9, "1 eV": 7.4, "1.25 eV": 9.0, "1.5 eV": 9.9, "2 eV": 13, "3 eV": 11, "5 eV": 8.5}, "colour_CIELAB": {"L*": 68, "a*": 3, "b*": -1, "C*": 3}, "sunlight_absorbed_by_an_opaque_piece_percent": 58, "daylight_through_a_10_nm_film_percent": 38, "width_of_hyperbolic_range_eV": 0.53, "absorption_of_a_small_sphere_in_water_um2_per_um3": {"400 to 700 nm": 14, "700 to 1350 nm": 7.8}, "mean_interband_ε2_from_800_to_2500_nm": 8.9}, "structure": {"cell": {"a": 4.245, "b": 23.266, "c": 4.247}, "sites": [["Y", "4c", 0, 0.0699, 0.25], ["Y", "4c", 0, 0.3117, 0.25], ["In", "4c", 0, 0.4579, 0.25], ["As", "4c", 0, 0.1896, 0.25]], "relaxed_in": "r²SCAN+rVV10", "starting_structure": "a calculated one from the Alexandria database"}, "ground_state": {"method": "r²SCAN+rVV10", "program": "dft", "energy_above_hull_meV_per_atom": 39, "magnetic_order": "none"}, "notes_on_the_results": {"notes": ["The free electrons' plasma energy is 2.91 eV (3.6 along a, 1.5 along b and 3.1 along c). The plasmon is given for light polarised along a, where the crystal conducts best. That polarisation's ε₁ first rises through zero at 1.27 eV, but with an ε₂ of 4.7 that is too damped to count as a plasmon. With such a loss a zero counts only if its width is under a fifth of its energy, and this one's width is 0.43 eV. The lowest zero that is sharp, or has little loss, is the plasmon at 13.50 eV.", "Up to 8 eV, the mean ε₂ of the transitions between bands has local peaks of 15 at 1.8 eV and 9.9 at 4.1 eV. For light polarised along a, the ε₂ of the transitions between bands is already over 1 at 0.3 eV, the lowest energy that is looked at, so no onset is given. A clear window, in which it stays under 1 just above the plasmon, is looked for only where the plasmon lies under 5 eV.", "At 633 nm, by axis, ε is 6.6 + 7.6i along a, 1.9 + 24i along b and 4.3 + 12i along c. Depending on the polarisation, it reflects 31% along a, 55% along b and 40% along c, a contrast of 24 points.", "Between 0.5 and 5 eV, a small sphere of it in water absorbs with its most prominent peak at 3.32 eV, where its cross-section for each volume is 31 μm² per μm³ and ε is −0.39 + 6.5i for the polarisation that absorbs most. By 5 eV that cross-section has risen further, to 46. The sphere's plasmon needs ε₁ near −3.5 and a small ε₂.", "From 0.49 eV to 1.02 eV the crystal is hyperbolic: ε₁ is negative for one polarisation and positive for another, and in both larger in size than ε₂. The loss matters least at 0.80 eV, where ε is −18 + 8.5i along a, 17 + 8.2i along b and −4.7 + 7.2i along c. Its lower end is set by the positive ε₁, and just beyond it ε is 8.7 + 9.2i along b. Its upper end is set by the negative ε₁, and just beyond it ε is −5.7 + 5.8i along a."]}, "run_times": {"this_property": ["r²SCAN+rVV10 single point with independent-particle optics (8 atoms, 280 k-points, 130 bands, k·p interpolation between the k-points): 2.1 min on 4 vCPUs (AMD EPYC)."]}}